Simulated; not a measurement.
{"formula": "Pd6Cu3Ag2", "space_group": "R-3m", "property": "electric field gradients and quadrupole couplings", "method": {"name": "r²SCAN", "program": "our DFT code", "known_error": "In our tests on 74 crystals, 83 quadrupole couplings of various elements lay typically 10% from the measured ones, and within 25% four times in five, though small ones can be far off."}, "notes": ["The gradients are for atoms at rest. Vzz is the tensor's principal value of largest size. A coupling is the size of eQVzz/h, for the isotope's tabulated quadrupole moment Q (Stone, IAEA, INDC(NDS)-0833, 2021). A site's number counts its element's sites in the structure's order."], "caution": "Some of these results are doubtful; see the notes after them.", "values": {"sites": {"Pd1": {"Vzz_1e21_V_per_m2": -0.51, "asymmetry": 0.0, "isotope": "105Pd", "quadrupole_coupling_size_MHz": 8.18, "highest_NQR_line_MHz": 2.45}, "Pd2": {"Vzz_1e21_V_per_m2": -4.8, "asymmetry": 0.0, "isotope": "105Pd", "quadrupole_coupling_size_MHz": 76.5, "highest_NQR_line_MHz": 23.0}, "Pd3": {"Vzz_1e21_V_per_m2": null}, "Cu1": {"Vzz_1e21_V_per_m2": -1.85, "asymmetry": 0.0, "Vzz_axis": "along c", "isotope": "63Cu", "quadrupole_coupling_size_MHz": 9.84, "highest_NQR_line_MHz": 4.92}, "Cu2": {"Vzz_1e21_V_per_m2": -1.9, "asymmetry": 0.0, "Vzz_axis": "along c", "isotope": "63Cu", "quadrupole_coupling_size_MHz": 10.1, "highest_NQR_line_MHz": 5.05}, "Ag": {"Vzz_1e21_V_per_m2": -2.36, "asymmetry": 0.0}}}, "structure": {"cell": {"a": 2.757, "c": 72.532}, "sites": [["Pd", "6c", 0, 0, 0.0858], ["Pd", "6c", 0, 0, 0.1826], ["Pd", "6c", 0, 0, 0.362], ["Cu", "3a", 0, 0, 0], ["Cu", "6c", 0, 0, 0.276], ["Ag", "6c", 0, 0, 0.4518]], "relaxed_in": "r²SCAN", "starting_structure": "a calculated one from the Alexandria database"}, "ground_state": {"method": "r²SCAN", "program": "our DFT code", "energy_above_hull_meV_per_atom": 33, "magnetic_order": "none"}, "notes_on_the_results": {"notes": ["In 10²¹ V/m², Vzz comes out as +0.7 (asymmetry 0.00) at Pd3. That isn't given as a value, since it changes much with the k-points.", "By Löwdin's projections, Cu1's d orbitals hold 9.80 electrons, and dxy + dx²−y² − (dxz + dyz)/2 − dz² is +0.03, with z along the axis of Vzz; Cu2's d orbitals hold 9.80 electrons, and dxy + dx²−y² − (dxz + dyz)/2 − dz² is +0.03, with z along the axis of Vzz. These counts move charge from anions to cations, so they compare only between sites with like neighbours, and to about 0.03 electron. A positive imbalance makes Vzz more positive, but uneven p orbitals, which aren't counted, often outweigh it.", "The gradient at Pd1 and Pd2 is what is left of large parts that cancel. In our repeats of gradients over 0.3 × 10²¹ V/m² that passed our other checks, our DFT code's and VASP's sizes differed by over a quarter at 3 of 36 sites of Pd and 12 of 55 of Pt.", "At Pd1, Pd2 and Ag, a coarser mesh of k-points may change the gradient by up to a quarter, or by 0.04 × 10²¹ V/m² where it is small."]}, "run_times": {"this_property": ["Our DFT code, r²SCAN single point with electric field gradients (11 atoms, 1,250 k-points): 22 s on 16 vCPUs (AMD EPYC).", "Our DFT code, r²SCAN single point with electric field gradients (11 atoms, 784 k-points): 65 s on 4 vCPUs (Intel Xeon).", "Our DFT code, r²SCAN single point (11 atoms, 784 k-points): 2.0 min on 4 vCPUs (Intel Xeon).", "Together these used 18 vCPU-minutes."]}}